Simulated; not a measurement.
{"formula": "Pd7BiSb2", "space_group": "I4/mmm", "property": "optical response and colour of a metal", "method": {"name": "r²SCAN", "program": "dft", "known_error": "In our tests on 21 metals, its reflectance near 633 nm missed the measured one by 4 percentage points in the median, but by 19 to 28 in copper, TiN and AuAl₂, and in an earlier test by 38 in VN."}, "notes": ["The spectrum is that of independent particles, without local fields or spin–orbit coupling. The free electrons' damping isn't calculated, but taken as 0.1 eV. The transitions between bands are smeared by 0.1 eV, and their lifetimes, which would smooth peaks and dips, are left out.", "A reflectance is a flat surface's at normal incidence, and the colour is that of its mirror reflection in daylight. They and ε are means over polarisations. The film is free-standing and has that mean ε, and the sunlight is AM1.5G. The sphere is far smaller than the wavelength, and a value for a range is a mean over photon energy.", "The lowest plasmon is taken as the first energy at which ε₁ rises through zero with an ε₂ under 2, or under 5 if that zero is sharp."], "structure": {"cell": {"a": 4.11, "c": 21.896}, "sites": [["Pd", "2a", 0, 0, 0], ["Pd", "4d", 0, 0.5, 0.25], ["Pd", "8g", 0, 0.5, 0.0946], ["Bi", "2b", 0, 0, 0.5], ["Sb", "4e", 0, 0, 0.1704]], "relaxed_in": "r²SCAN", "starting_structure": "a calculated one from the Alexandria database"}, "values": {"unscreened_plasma_energy_of_free_electrons_eV": 4.09, "least_unscreened_plasma_energy_over_polarisations_eV": 3.31, "polarisation_of_plasmon_and_onset": "across c", "lowest_plasmon_eV": null, "interband_onset_eV": null, "reflectance_percent": {"450 nm": 50, "550 nm": 56, "633 nm": 59, "650 nm": 60}, "permittivity_at_633_nm": {"ε1": -5.4, "ε2": 15}, "interband_ε2": {"0.5 eV": 88, "0.75 eV": 78, "1 eV": 44, "1.25 eV": 27, "1.5 eV": 18, "2 eV": 15, "3 eV": 9.8, "5 eV": 6.0}, "plasmonic_quality_−ε1/ε2_at_633_nm": 0.36, "colour_CIELAB": {"L*": 80, "a*": 1, "b*": 6, "C*": 6}, "sunlight_absorbed_by_an_opaque_piece_percent": 36, "daylight_through_a_10_nm_film_percent": 31, "width_of_hyperbolic_range_eV": 0.0, "absorption_of_a_small_sphere_in_water_um2_per_um3": {"400 to 700 nm": 21, "700 to 1350 nm": 5.2}, "mean_interband_ε2_from_800_to_2500_nm": 49}, "ground_state": {"method": "r²SCAN", "program": "dft", "energy_above_hull_meV_per_atom": 71, "magnetic_order": "none"}, "notes_on_the_results": {"notes": ["The free electrons' plasma energy is 4.09 eV (4.4 across c and 3.3 along c). The plasmon is given for light polarised across c, where the crystal conducts best. That polarisation's ε₁ first rises through zero at 6.96 eV, but with an ε₂ of 4.0 that is too damped to count as a plasmon. With such a loss a zero counts only if its width is under a fifth of its energy, and this one's width is more than that energy. That polarisation has no plasmon up to 24 eV. By axis, the lowest plasmons are: none under 8 eV (a zero at 6.96 eV is too damped) across c and 7.29 eV (a zero at 0.35 eV is too damped) along c.", "For light polarised across c, the ε₂ of the transitions between bands is already over 1 at 0.3 eV, the lowest energy that is looked at, so no onset is given.", "At 633 nm, by axis, ε is −2.0 + 16i across c and −12 + 12i along c. Depending on the polarisation, it reflects 53% across c and 71% along c, a contrast of 18 points.", "The absorption of a small sphere of it in water has no strong, clear peak between 0.5 and 5 eV, but rises to 70 μm² per μm³ by 5 eV. The sphere's plasmon needs ε₁ near −3.5 and a small ε₂.", "From 0.36 eV to 0.71 eV, ε₁ is negative for one polarisation and positive for another, and that is the widest of several such stretches. But to count as hyperbolic it has to be larger in size than ε₂ in both, and no such range is 0.05 eV wide. Within that stretch it comes nearest at 0.52 eV, where ε is −65 + 81i across c and 24 + 131i along c."]}, "run_times": {"this_property": ["r²SCAN single point with independent-particle optics (10 atoms, 324 k-points, 162-point k-mesh for the optics, 180 bands, k·p interpolation between the k-points): 2.7 min on 4 vCPUs (AMD EPYC)."]}}